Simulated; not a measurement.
{"formula": "Sr2SiTe2S2", "space_group": "P2_1/m", "property": "surface energy and band edges", "of": {"face": "(1 0 -1)", "termination": "Sr, with Te at 0.24 Å beneath it as cut"}, "method": {"name": "r²SCAN+rVV10 on a slab, with HSE06 for the band edges that are marked so", "program": "dft", "known_error": "In our tests on ten faces, ionisation energies were on average 0.4 eV off in HSE06 and 0.8 in r²SCAN, and up to 1.1 and 1.7 too low (MgO), and seven faces' affinities 0.3 and 0.4 eV off on average, and up to 0.9 and 1.2; the surface energy is untested."}, "notes": ["The cut breaks 6.3 Sr–S (3.14 Å) and 3.1 Sr–Te (3.44 Å) bonds per nm², for the two new faces together.", "The slab is bare and stoichiometric. A learned potential (PET-OMat) chose its cut and starting positions, from which r²SCAN+rVV10 relaxed it, with its middle held. A reconstruction may have been missed.", "The values leave out spin–orbit coupling.", "The remaining notes are on the crystal's structure and ground state.", "The gap in r²SCAN+rVV10 is typically 20 to 30% too narrow, by our tests."], "values": {"surface_energy_J_per_m2": 0.34, "ionisation_energy_eV": 4.13, "electron_affinity_eV": 2.81, "ionisation_energy_hse06_eV": 4.34, "electron_affinity_hse06_eV": 2.62, "gap_at_face_eV": 1.32, "tensile_surface_stress_averaged_over_directions_N_per_m": 0.2, "outer_atoms_move_out_from_slab_middle_A": {"Sr": -0.29}}, "structure": {"cell": {"a": 7.127, "b": 6.79, "c": 8.57, "beta": 107.42}, "sites": [["Sr", "2e", 0.2045, 0.25, 0.05], ["Sr", "2e", 0.217, 0.25, 0.5551], ["Si", "2e", 0.7834, 0.25, 0.6945], ["Te", "2e", 0.6057, 0.25, 0.9052], ["Te", "2e", 0.6044, 0.25, 0.3969], ["S", "4f", 0.0197, 0.5058, 0.2555]], "relaxed_in": "r²SCAN+rVV10", "starting_structure": "a guess, made by putting other elements into another crystal's structure, and relaxing or resizing it with learned potentials", "slab": {"atoms": 42, "thickness_A": 18.7, "surface_cell": {"a": 6.79, "b": 9.36, "gamma": 90.0}}}, "ground_state": {"method": "r²SCAN+rVV10", "program": "dft", "energy_above_hull_meV_per_atom": 0, "magnetic_order": "none"}, "run_times": {"this_property": ["The learned potential PET-OMat, first guess at the structure, which DFT may not use (14 atoms): 11 s on 4 vCPUs (AMD EPYC).", "The learned potential PET-OMat, screening and relaxations of candidate slabs, 3 runs (at most 128 atoms): from 49 s (1 face) to 5.4 min (14 faces) on 16 vCPUs (AMD EPYC), summing to 7.7 min.", "r²SCAN+rVV10 relaxation in a fixed cell, 6 runs (cell with vacuum): from 25 s (28 atoms, 6 k-points, 4 steps) to 1.9 min (112 atoms, 3 k-points, 5 steps) on 16 vCPUs (AMD EPYC), summing to 5.0 min.", "r²SCAN+rVV10 single point, 7 runs (cell with vacuum): from 11 s (28 atoms, 9 k-points) to 57 s (112 atoms, 3 k-points) on 16 vCPUs (AMD EPYC), summing to 3.1 min.", "r²SCAN+rVV10 single point, 5 runs: from 12 s (14 atoms, 3×3×3 k-mesh) to 27 s (28 atoms, 4 k-points, cell with vacuum) on 4 vCPUs (AMD EPYC), summing to 94 s.", "r²SCAN+rVV10 single point with band energies, 3 runs (cell with vacuum): from 37 s (42 atoms, 9 k-points, bands at 14 k-points) to 3.6 min (112 atoms, 3 k-points, bands at 10 k-points) on 16 vCPUs (AMD EPYC), summing to 4.9 min.", "r²SCAN+rVV10 single point with band energies, 2 runs (14 atoms, bands at 1 k-point): 16 s (3×3×3 k-mesh) and 19 s (40 k-points) on 4 vCPUs (AMD EPYC).", "HSE06 single point with band energies (14 atoms, 40 k-points, bands at 2 k-points): 26 s on 32 vCPUs (AMD EPYC).", "HSE06 single point, 3 runs (cell with vacuum): from 32 s (28 atoms, 4 k-points) to 2.5 min (70 atoms, 2 k-points) on 16 vCPUs (AMD EPYC), summing to 3.8 min.", "Together these used 7.0 vCPU-hours.", "These runs were for 3 cuts of its faces together."]}}